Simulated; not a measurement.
{"formula": "In4AsP3", "space_group": "Amm2", "property": "Bader charges", "method": {"name": "r²SCAN+rVV10, with Bader's analysis of the density", "program": "our DFT code", "known_error": "In our tests on over 100 crystals, our DFT code's and VASP's mean charges of an element differed by 0.01 e in the median, and by about 0.3 e at most, in perchlorates, where our DFT code's match a calculation with all the electrons."}, "notes": ["Sites are numbered by element in the order of the structure's list, and are given only where an element's atoms differ by 0.05 e or more.", "A Bader charge is not an oxidation state: in a salt it's usually smaller, and in an alloy it also counts how the atoms share the space.", "Our own script averages the atoms' charges, and gives any maximum of the density on a bond between two like atoms of a non-metal or metalloid to those atoms."], "caution": "The crystal's structure or ground state is in some doubt; see the notes after the results.", "structure": {"cell": {"a": 4.196, "b": 8.392, "c": 11.87}, "sites": [["In", "2a", 0, 0, 0], ["In", "2a", 0, 0, 0.4954], ["In", "4e", 0.5, 0.2456, 0.2437], ["As", "2b", 0.5, 0, 0.8704], ["P", "2b", 0.5, 0, 0.371], ["P", "4d", 0, 0.2493, 0.6208]], "relaxed_in": "r²SCAN+rVV10", "starting_structure": "a calculated one from the Materials Project"}, "values": {"mean_charges_e": {"In": 0.93, "As": -0.86, "P": -0.96}, "charges_of_unlike_sites_e": {"In1": 0.9, "In2": 0.97, "In3": 0.93}, "mean_basin_volumes_Å3": {"In": 21.9, "As": 31.7, "P": 29.9}}, "ground_state": {"method": "r²SCAN+rVV10", "program": "our DFT code", "energy_above_hull_meV_per_atom": 4, "magnetic_order": "none"}, "notes_on_the_results": {"notes": ["The remaining notes are on the crystal's structure and ground state.", "At its size, the gap in r²SCAN+rVV10 is typically 20 to 40% too narrow, by our tests, and can be under half the real one."]}, "run_times": {"this_property": ["Our DFT code, r²SCAN+rVV10 single point with Bader charges (8 atoms, 225 k-points): 14 s on 4 vCPUs (AMD EPYC)."]}}